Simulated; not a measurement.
{"formula": "Cr", "space_group": "Im-3m", "property": "dilute substitutional solute", "of": {"solute": "Ti"}, "method": {"name": "r²SCAN supercell, relaxed in a fixed cell and corrected for its strain", "program": "dft", "known_error": "In pure non-magnetic metals, plain r²SCAN missed 22 measured heats of solution by 0.13 eV on average and up to 0.5, 32 changes of volume by 0.6 Å³ and up to 3.8, with transition metals' the worst, and 18 bindings with a vacancy by 0.07 eV and up to 0.2, and all three heats at saturation were 0.3 to 0.7 eV too high; no magnet was checked in this functional."}, "notes": ["Those differ slightly, which adds to the error of any difference between the runs, and can by itself fail a check.", "One atom of Ti took the place of one of Cr in an antiferromagnetic supercell of 64 atoms that repeats every 10.3 Å, and the atoms were relaxed in the fixed cell.", "No site between the atoms was calculated. Each relaxation kept its starting symmetry, so a lower form with less would have been missed. Zero-point motion and the entropy of vibrations are left out.", "The remaining notes are on the crystal's structure and ground state.", "r²SCAN can give a metal moments that are too large, or that the real one lacks, and can choose the wrong order.", "r²SCAN's large moments on Cr made several metals' volumes over 5% too large in our tests."], "caution": "The crystal's structure or ground state is in some doubt; see the notes after the results.", "structure": {"cell": {"a": 2.961}, "sites": [["Cr", "2a", 0, 0, 0]], "relaxed_in": "r²SCAN", "starting_structure": "a measured one from the Crystallography Open Database"}, "values": {"replaces": "Cr", "heat_of_solution_from_its_element_eV": 0.64, "heat_of_solution_at_saturation_eV": 0.64, "change_of_volume_Å3_per_solute_atom": 3.9, "solute_moment_μB": 0.7}, "ground_state": {"method": "r²SCAN", "program": "dft", "energy_above_hull_meV_per_atom": 0, "magnetic_order": "antiferromagnetic"}, "notes_on_the_results": {"notes": ["Its heat of solution is 0.64 eV, counted from ω-Ti (space group P6/mmm, lower in r²SCAN than its usual form). None of the compounds of Ti that were calculated would form first, so the heat at saturation is the same. The higher that is, the less dissolves.", "Relaxing moves the nearest atoms: 14 Cr by 0.02 Å outwards on average. By the cell's stress and the host's bulk modulus, each atom of Ti would swell the crystal by 3.9 Å³, or 30% of a mean atom's volume. The Ti has a moment of 0.69 μB. A real solute's may fluctuate or be screened, which this calculation can't show, and its size and heat depend on it.", "The remaining notes are on the crystal's structure and ground state.", "Its volume ends 8% larger than in the measured structure from which it began, which is beyond the usual error.", "Learned potentials relaxed some other structures of this formula and put them higher, and DFT didn't calculate them, so one may still be lower."]}, "run_times": {"this_property": ["Choice of a supercell: 4 s on 16 vCPUs (AMD EPYC).", "r²SCAN single point, 3 runs (2 atoms, 6,912 k-points, spin-polarised): 6 to 7 s each on 4 vCPUs (AMD EPYC), summing to 19 s.", "r²SCAN single point, 2 runs (64 atoms, spin-polarised): 24 s (3×3×3 k-mesh) and 1.7 min (6×6×6 k-mesh) on 16 vCPUs (AMD EPYC).", "r²SCAN relaxation in a fixed cell, 2 runs (64 atoms, 3×3×3 k-mesh, spin-polarised): 33 s (3 steps) and 49 s (5 steps) on 16 vCPUs.", "r²SCAN single point (64 atoms, 3×3×3 k-mesh, spin-polarised): 2.2 min on 16 vCPUs (Intel Xeon).", "Together these used 94 vCPU-minutes.", "Its runs, timed or not, include those on the perfect crystal, but not any shared ones behind its elements' energies and its competing phases."]}}